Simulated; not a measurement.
{"formula": "AgCNO", "space_group": "R-3", "property": "Bader charges", "method": {"name": "r²SCAN, with Bader's analysis of the density", "program": "our DFT code", "known_error": "In our tests on over 100 crystals, our DFT code's and VASP's mean charges of an element differed by 0.01 e in the median, and by about 0.3 e at most, in perchlorates, where our DFT code's match a calculation with all the electrons."}, "notes": ["A Bader charge is not an oxidation state: in a salt it's usually smaller, and in an alloy it also counts how the atoms share the space.", "Our own script averages the atoms' charges, and gives any maximum of the density on a bond between two like atoms of a non-metal or metalloid to those atoms.", "The remaining notes are on the crystal's structure and ground state.", "A real form can lie above another if it is made at high pressure or temperature. DFT can also misrank two forms, as r²SCAN puts rutile above anatase, and hcp Co above bcc.", "r²SCAN puts Cu's and Ag's filled d levels too high, so such a compound's gap is typically 0.6 to 1.1 eV too narrow, and can close."], "caution": "The crystal's structure or ground state is in some doubt; see the notes after the results.", "structure": {"cell": {"a": 15.58, "c": 5.669}, "sites": [["Ag", "18f", 0.0574, 0.2018, 0.0054], ["C", "18f", 0.0511, 0.8377, 0.267], ["O", "18f", 0.0537, 0.6038, 0.3231], ["N", "18f", 0.0567, 0.8112, 0.4575]], "relaxed_in": "r²SCAN", "starting_structure": "a measured one from the Crystallography Open Database"}, "values": {"mean_charges_e": {"Ag": 0.59, "C": 0.62, "O": -0.53, "N": -0.68}, "mean_basin_volumes_Å3": {"Ag": 21.5, "C": 12.4, "O": 14.8, "N": 14.6}}, "ground_state": {"method": "r²SCAN", "program": "our DFT code", "energy_above_hull_meV_per_atom": 877, "magnetic_order": "none"}, "notes_on_the_results": {"notes": ["The basins leave out 4% of the cell, where the density is under 0.001 electrons per bohr³.", "The remaining notes are on the crystal's structure and ground state.", "Another structure of this formula, a measured one (COD 2310529) in space group P2_1/m, lies 646 meV per atom below the crystal."]}, "run_times": {"this_property": ["Our DFT code, r²SCAN single point with Bader charges (24 atoms, 112 k-points): 24 s on 16 vCPUs (Intel Xeon)."]}}